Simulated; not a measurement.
{"formula": "Ce3CuSiS7", "space_group": "P6_3", "property": "electric field gradients and quadrupole couplings", "method": {"name": "r²SCAN", "program": "dft", "known_error": "In our tests on 74 crystals, none a known magnet or with a U, 83 quadrupole couplings lay typically 10% from the measured ones, but small ones can be far off, and in four salts with nearly degenerate d orbitals Fe's Mössbauer splittings were mostly 1.6 to 3 times too large."}, "notes": ["The gradients are for atoms at rest. Vzz is the tensor's principal value of largest size. A coupling is the size of eQVzz/h, for the isotope's tabulated quadrupole moment Q (Stone, IAEA, INDC(NDS)-0833, 2021). A site's number counts its element's sites in the structure's order.", "Spin–orbit coupling is left out, which can move the gradients at and beside Ce. In our tests it moved some heavy elements' by next to nothing, and Bi's in Bi₂Se₃ by over half.", "The gradients are those of the magnetic state, whose order, uneven filling of the orbitals or slight distortion can give a site a gradient or an asymmetry that the structure's symmetry forbids. Where it makes a site's atoms differ, the largest is given. An NQR line leaves out the hyperfine field of that order, which would split it.", "The remaining notes are on the crystal's structure and ground state.", "r²SCAN leaves the 4f electron of trivalent Ce at the Fermi level, which can make an insulator a metal. A partly filled 4f shell has several states in r²SCAN, and a calculation can end in one that is up to 0.1 eV per atom above the lowest.", "r²SCAN can choose the wrong magnetic order, or give one to a crystal that really has none."], "caution": "Some of these results are doubtful; see the notes after them.", "structure": {"cell": {"a": 10.251, "c": 5.823}, "sites": [["Ce", "6c", 0.1257, 0.3571, 0], ["Cu", "2a", 0, 0, 0.4729], ["Si", "2b", "1/3", "2/3", 0.5864], ["S", "2b", "1/3", "2/3", 0.2248], ["S", "6c", 0.0865, 0.2483, 0.4834], ["S", "6c", 0.1137, 0.5879, 0.7256]], "relaxed_in": "r²SCAN", "starting_structure": "a calculated one from the Materials Project"}, "values": {"sites": {"Ce": {"Vzz_1e21_V_per_m2": null}, "Cu": {"Vzz_1e21_V_per_m2": 7.85, "asymmetry": 0.0, "Vzz_axis": "along c", "isotope": "63Cu", "quadrupole_coupling_size_MHz": 41.8, "highest_NQR_line_MHz": 20.9}, "Si": {"Vzz_1e21_V_per_m2": -0.76, "asymmetry": 0.0}, "S1": {"Vzz_1e21_V_per_m2": 9.56, "asymmetry": 0.0, "isotope": "33S", "quadrupole_coupling_size_MHz": 16.0, "highest_NQR_line_MHz": 8.02}, "S2": {"Vzz_1e21_V_per_m2": 3.14, "asymmetry": 0.69, "isotope": "33S", "quadrupole_coupling_size_MHz": 5.26, "highest_NQR_line_MHz": 2.83}, "S3": {"Vzz_1e21_V_per_m2": 9.89, "asymmetry": 0.08, "isotope": "33S", "quadrupole_coupling_size_MHz": 16.6, "highest_NQR_line_MHz": 8.31}}}, "ground_state": {"method": "r²SCAN", "program": "dft", "energy_above_hull_meV_per_atom": 0, "magnetic_order": "ferromagnetic", "kind_of_order_is_decided_in_this_method": false}, "notes_on_the_results": {"notes": ["In 10²¹ V/m², Vzz comes out as −7.48 (asymmetry 0.94) at Ce. That isn't given as a value, since the f shell may be partly filled, and this calculation can't be relied on for which of its orbitals are filled.", "By Löwdin's projections, Cu's d orbitals hold 9.74 electrons, and dxy + dx²−y² − (dxz + dyz)/2 − dz² is −0.11, with z along the axis of Vzz. These counts move charge from anions to cations, so they compare only between sites with like neighbours, and to about 0.03 electron. A positive imbalance makes Vzz more positive, but uneven p orbitals, which aren't counted, often outweigh it.", "Where the asymmetry is near 1, Vzz's sign and axis say little.", "The remaining notes are on the crystal's structure and ground state.", "The magnetic order is undecided, since the runs disagree on how the lowest states rank.", "The magnetic order is in doubt, since the runs that ranked the orders may have filled the orbitals differently.", "Beside the open 4f shell of trivalent Ce, the gap in r²SCAN usually opens at the 4f levels, and one of this size was typically a third of HSE06's in our tests."]}, "run_times": {"this_property": ["r²SCAN single point with electric field gradients (24 atoms, 128 k-points, spin-polarised): 17 min on 16 vCPUs (AMD EPYC).", "r²SCAN single point (24 atoms, 128 k-points, spin-polarised): 14 min on 16 vCPUs (AMD EPYC).", "Together these used 8.2 vCPU-hours."]}}